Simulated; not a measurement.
{"formula": "BaCdP2O7", "space_group": "P-1", "property": "infrared spectrum", "method": {"name": "r²SCAN, from the harmonic vibrations at Γ and the Born charges", "program": "dft", "known_error": "In our tests of r²SCAN on 200 measured infrared and Raman lines of 41 crystals, half of the frequencies were within 1.6% and nine in ten within 7%, soft ones worst, but no intensity was compared with a measurement."}, "notes": ["By symmetry, the optical modes are 33Ag, seen in Raman spectra alone; and 30Au, seen in infrared spectra alone.", "Only a few kinds of bond are examined in naming a mode's motion, so it may also stretch others.", "The lines are at their harmonic, transverse frequencies. Stability away from Γ wasn't calculated. Intensities are areas, averaged over directions and for a mole of the formula as it's written. A relative one has the largest as 100, and is null where symmetry forbids the line. Only the main shares of the kinetic energy are given.", "The remaining notes are on the crystal's structure and ground state.", "The gap in r²SCAN is typically 20 to 30% too narrow, by our tests."], "caution": "Some of these results are doubtful; see the notes after them.", "structure": {"cell": {"a": 5.667, "b": 7.049, "c": 7.655, "alpha": 78.61, "beta": 89.62, "gamma": 86.54}, "sites": [["Ba", "2i", 0.2352, 0.2356, 0.4365], ["Cd", "2i", 0.2116, 0.3471, 0.9008], ["P", "2i", 0.2797, 0.8337, 0.9052], ["P", "2i", 0.2811, 0.7315, 0.2991], ["O", "2i", 0.0657, 0.6082, 0.3141], ["O", "2i", 0.0893, 0.689, 0.892], ["O", "2i", 0.2308, 0.0313, 0.7904], ["O", "2i", 0.2674, 0.8735, 0.1068], ["O", "2i", 0.2739, 0.8584, 0.4371], ["O", "2i", 0.4755, 0.26, 0.1183], ["O", "2i", 0.4913, 0.3972, 0.6906]], "relaxed_in": "r²SCAN", "starting_structure": "a measured one from the Crystallography Open Database"}, "values": {"infrared_active_lines": 30, "strongest_line_cm-1": 1057, "its_intensity_km_per_mol": 1265, "total_intensity_km_per_mol": 6934, "highest_polar_longitudinal_frequency_cm-1": 1226, "lines": [{"frequency_cm-1": 53, "symmetry": "Ag", "relative_intensity": null, "raman_active": true, "kinetic_energy": "Cd 64%, Ba 18%"}, {"frequency_cm-1": 58, "symmetry": "Au", "relative_intensity": 1, "raman_active": false, "kinetic_energy": "Cd 58%, Ba 33%"}, {"frequency_cm-1": 68, "symmetry": "Ag", "relative_intensity": null, "raman_active": true, "kinetic_energy": "Ba 54%, Cd 36%"}, {"frequency_cm-1": 76, "symmetry": "Ag", "relative_intensity": null, "raman_active": true, "kinetic_energy": "Ba 66%, Cd 20%"}, {"frequency_cm-1": 80, "symmetry": "Au", "relative_intensity": 4, "raman_active": false, "kinetic_energy": "Ba 58%, Cd 26%"}, {"frequency_cm-1": 92, "symmetry": "Ag", "relative_intensity": null, "raman_active": true, "kinetic_energy": "Cd 39%, Ba 35%, O 18%"}, {"frequency_cm-1": 102, "symmetry": "Au", "relative_intensity": 12, "raman_active": false, "kinetic_energy": "O 55%, P 17%, Ba 16%"}, {"frequency_cm-1": 103, "symmetry": "Ag", "relative_intensity": null, "raman_active": true, "kinetic_energy": "Ba 55%, O 19%, Cd 16%"}, {"frequency_cm-1": 124, "symmetry": "Ag", "relative_intensity": null, "raman_active": true, "kinetic_energy": "Cd 41%, Ba 34%, O 17%"}, {"frequency_cm-1": 125, "symmetry": "Au", "relative_intensity": 8, "raman_active": false, "kinetic_energy": "Ba 56%, O 23%, Cd 16%"}, {"frequency_cm-1": 134, "symmetry": "Ag", "relative_intensity": null, "raman_active": true, "kinetic_energy": "O 65%, P 19%"}, {"frequency_cm-1": 141, "symmetry": "Au", "relative_intensity": 4, "raman_active": false, "kinetic_energy": "O 77%", "motion": "turns P₂O₇ groups"}, {"frequency_cm-1": 149, "symmetry": "Ag", "relative_intensity": null, "raman_active": true, "kinetic_energy": "O 66%, Cd 16%"}, {"frequency_cm-1": 150, "symmetry": "Au", "relative_intensity": 7, "raman_active": false, "kinetic_energy": "O 74%"}, {"frequency_cm-1": 155, "symmetry": "Ag", "relative_intensity": null, "raman_active": true, "kinetic_energy": "O 85%", "motion": "bends P₂O₇ groups"}, {"frequency_cm-1": 163, "symmetry": "Au", "relative_intensity": 6, "raman_active": false, "kinetic_energy": "O 75%", "motion": "bends P₂O₇ groups"}, {"frequency_cm-1": 166, "symmetry": "Ag", "relative_intensity": null, "raman_active": true, "kinetic_energy": "O 91%", "motion": "turns P₂O₇ groups"}, {"frequency_cm-1": 168, "symmetry": "Au", "relative_intensity": 8, "raman_active": false, "kinetic_energy": "O 39%, Cd 29%, P 16%"}, {"frequency_cm-1": 176, "symmetry": "Ag", "relative_intensity": null, "raman_active": true, "kinetic_energy": "O 68%, P 23%"}, {"frequency_cm-1": 189, "symmetry": "Au", "relative_intensity": 2, "raman_active": false, "kinetic_energy": "O 76%, P 20%", "motion": "turns P₂O₇ groups"}, {"frequency_cm-1": 192, "symmetry": "Ag", "relative_intensity": null, "raman_active": true, "kinetic_energy": "O 51%, P 27%, Cd 19%", "motion": "shifts P₂O₇ groups"}, {"frequency_cm-1": 200, "symmetry": "Ag", "relative_intensity": null, "raman_active": true, "kinetic_energy": "O 62%, P 19%"}, {"frequency_cm-1": 209, "symmetry": "Au", "relative_intensity": 3, "raman_active": false, "kinetic_energy": "O 56%, P 19%, Cd 18%"}, {"frequency_cm-1": 241, "symmetry": "Ag", "relative_intensity": null, "raman_active": true, "kinetic_energy": "O 89%", "motion": "bends P₂O₇ groups"}, {"frequency_cm-1": 247, "symmetry": "Au", "relative_intensity": 3, "raman_active": false, "kinetic_energy": "O 89%", "motion": "bends P₂O₇ groups"}, {"frequency_cm-1": 277, "symmetry": "Au", "relative_intensity": 13, "raman_active": false, "kinetic_energy": "O 82%, Cd 15%", "motion": "bends P₂O₇ groups"}, {"frequency_cm-1": 278, "symmetry": "Ag", "relative_intensity": null, "raman_active": true, "kinetic_energy": "O 82%", "motion": "bends P₂O₇ groups"}, {"frequency_cm-1": 331, "symmetry": "Ag", "relative_intensity": null, "raman_active": true, "kinetic_energy": "O 87%", "motion": "bends P₂O₇ groups"}, {"frequency_cm-1": 339, "symmetry": "Au", "relative_intensity": 0, "raman_active": false, "kinetic_energy": "O 95%", "motion": "bends P₂O₇ groups"}, {"frequency_cm-1": 345, "symmetry": "Au", "relative_intensity": 0, "raman_active": false, "kinetic_energy": "O 88%", "motion": "bends P₂O₇ groups"}, {"frequency_cm-1": 355, "symmetry": "Ag", "relative_intensity": null, "raman_active": true, "kinetic_energy": "O 95%", "motion": "bends P₂O₇ groups"}, {"frequency_cm-1": 355, "symmetry": "Au", "relative_intensity": 0, "raman_active": false, "kinetic_energy": "O 85%", "motion": "bends P₂O₇ groups"}, {"frequency_cm-1": 363, "symmetry": "Ag", "relative_intensity": null, "raman_active": true, "kinetic_energy": "O 87%", "motion": "bends P₂O₇ groups"}, {"frequency_cm-1": 448, "symmetry": "Au", "relative_intensity": 0, "raman_active": false, "kinetic_energy": "O 94%", "motion": "bends P₂O₇ groups"}, {"frequency_cm-1": 449, "symmetry": "Ag", "relative_intensity": null, "raman_active": true, "kinetic_energy": "O 94%", "motion": "bends P₂O₇ groups"}, {"frequency_cm-1": 480, "symmetry": "Ag", "relative_intensity": null, "raman_active": true, "kinetic_energy": "O 85%", "motion": "bends P₂O₇ groups"}, {"frequency_cm-1": 487, "symmetry": "Au", "relative_intensity": 7, "raman_active": false, "kinetic_energy": "O 81%, P 19%", "motion": "bends P₂O₇ groups"}, {"frequency_cm-1": 499, "symmetry": "Ag", "relative_intensity": null, "raman_active": true, "kinetic_energy": "O 77%, P 23%", "motion": "bends P₂O₇ groups"}, {"frequency_cm-1": 504, "symmetry": "Au", "relative_intensity": 9, "raman_active": false, "kinetic_energy": "O 81%, P 19%", "motion": "bends P₂O₇ groups"}, {"frequency_cm-1": 509, "symmetry": "Ag", "relative_intensity": null, "raman_active": true, "kinetic_energy": "O 75%, P 25%", "motion": "bends P₂O₇ groups"}, {"frequency_cm-1": 515, "symmetry": "Au", "relative_intensity": 2, "raman_active": false, "kinetic_energy": "O 76%, P 24%", "motion": "bends P₂O₇ groups"}, {"frequency_cm-1": 543, "symmetry": "Au", "relative_intensity": 16, "raman_active": false, "kinetic_energy": "O 78%, P 22%", "motion": "bends P₂O₇ groups"}, {"frequency_cm-1": 555, "symmetry": "Au", "relative_intensity": 45, "raman_active": false, "kinetic_energy": "O 63%, P 35%", "motion": "bends P₂O₇ groups"}, {"frequency_cm-1": 560, "symmetry": "Ag", "relative_intensity": null, "raman_active": true, "kinetic_energy": "O 80%, P 20%", "motion": "bends P₂O₇ groups"}, {"frequency_cm-1": 561, "symmetry": "Ag", "relative_intensity": null, "raman_active": true, "kinetic_energy": "O 63%, P 36%", "motion": "bends P₂O₇ groups"}, {"frequency_cm-1": 591, "symmetry": "Au", "relative_intensity": 3, "raman_active": false, "kinetic_energy": "O 84%, P 16%", "motion": "bends P₂O₇ groups"}, {"frequency_cm-1": 596, "symmetry": "Ag", "relative_intensity": null, "raman_active": true, "kinetic_energy": "O 85%", "motion": "bends P₂O₇ groups"}, {"frequency_cm-1": 727, "symmetry": "Au", "relative_intensity": 13, "raman_active": false, "kinetic_energy": "P 52%, O 48%", "motion": "stretches P–O symmetrically"}, {"frequency_cm-1": 732, "symmetry": "Ag", "relative_intensity": null, "raman_active": true, "kinetic_energy": "O 54%, P 46%", "motion": "stretches P–O symmetrically"}, {"frequency_cm-1": 911, "symmetry": "Ag", "relative_intensity": null, "raman_active": true, "kinetic_energy": "O 80%, P 20%", "motion": "stretches P–O"}, {"frequency_cm-1": 914, "symmetry": "Au", "relative_intensity": 65, "raman_active": false, "kinetic_energy": "O 79%, P 21%", "motion": "stretches P–O"}, {"frequency_cm-1": 975, "symmetry": "Au", "relative_intensity": 44, "raman_active": false, "kinetic_energy": "O 83%, P 17%", "motion": "stretches P–O"}, {"frequency_cm-1": 980, "symmetry": "Ag", "relative_intensity": null, "raman_active": true, "kinetic_energy": "O 94%", "motion": "stretches P–O"}, {"frequency_cm-1": 999, "symmetry": "Au", "relative_intensity": 31, "raman_active": false, "kinetic_energy": "O 84%, P 16%", "motion": "stretches P–O"}, {"frequency_cm-1": 1024, "symmetry": "Ag", "relative_intensity": null, "raman_active": true, "kinetic_energy": "O 65%, P 35%", "motion": "stretches P–O"}, {"frequency_cm-1": 1038, "symmetry": "Ag", "relative_intensity": null, "raman_active": true, "kinetic_energy": "O 71%, P 29%", "motion": "stretches P–O"}, {"frequency_cm-1": 1040, "symmetry": "Au", "relative_intensity": 12, "raman_active": false, "kinetic_energy": "O 65%, P 35%", "motion": "stretches P–O"}, {"frequency_cm-1": 1057, "symmetry": "Au", "relative_intensity": 100, "raman_active": false, "kinetic_energy": "O 58%, P 42%", "motion": "stretches P–O antisymmetrically"}, {"frequency_cm-1": 1072, "symmetry": "Ag", "relative_intensity": null, "raman_active": true, "kinetic_energy": "O 57%, P 43%", "motion": "stretches P–O antisymmetrically"}, {"frequency_cm-1": 1124, "symmetry": "Au", "relative_intensity": 42, "raman_active": false, "kinetic_energy": "O 56%, P 44%", "motion": "stretches P–O antisymmetrically"}, {"frequency_cm-1": 1126, "symmetry": "Ag", "relative_intensity": null, "raman_active": true, "kinetic_energy": "O 57%, P 43%", "motion": "stretches P–O antisymmetrically"}, {"frequency_cm-1": 1156, "symmetry": "Ag", "relative_intensity": null, "raman_active": true, "kinetic_energy": "O 55%, P 45%", "motion": "stretches P–O antisymmetrically"}, {"frequency_cm-1": 1160, "symmetry": "Au", "relative_intensity": 85, "raman_active": false, "kinetic_energy": "O 56%, P 44%", "motion": "stretches P–O antisymmetrically"}]}, "ground_state": {"method": "r²SCAN", "program": "dft", "energy_above_hull_meV_per_atom": 0, "magnetic_order": "none"}, "notes_on_the_results": {"notes": ["The second strongest line, at 1160 cm⁻¹, is 85% as strong as the strongest, so a small error could make them change places.", "The Born charges, as means over directions and each element's atoms, are 2.78 for Ba, 2.43 for Cd, 3.46 for P and −1.73 for O. A line's dipole needn't follow from the mean Born charges, since their principal values run from −3.08 to −1.06 for O."]}, "run_times": {"this_property": ["r²SCAN DFPT Γ-point phonons, permittivity and Born charges with their ground state (22 atoms, 36 k-points, further k-points of its own for the field's response): 61 s on 16 vCPUs (AMD EPYC)."]}}